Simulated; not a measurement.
{"material": "amorphous W₆₀Ni₂₃Mo₁₇", "family": "amorphous metals", "design": {"base": "W", "second": "Ni", "second_percent": 23, "third": "Mo", "third_percent": 17, "fourth": null, "fourth_percent": 0}, "nominal_atomic_percent": {"Mo": 17.0, "Ni": 23.0, "W": 60.0}, "method": "One cell of this glass, which learned potentials quenched from the melt and DFT then relaxed. One cell's values scatter about the glass's. So fast a quench leaves more disorder than a real glass has, and the composition may really crystallise or unmix. VASP then calculated the cells in r²SCAN at one k-point, without spin. A cell counts as relaxed if no force is over 0.15 eV/Å. For the moduli, our DFT code relaxed the atoms of this cell further, to a tolerance of 0.01 eV/Å, in r²SCAN at one k-point, at VASP's volume and with spin treated as in VASP. No atom moved by more than 0.04 Å. Our DFT code then relaxed the atoms again under each of six strains, at ±1%. A cell gives no moduli if an atom then moves by over 0.15 Å. One k-point is coarse for a metal, so a finer mesh could move the moduli either way. The moduli are Voigt's averages, an upper bound. Neighbours are counted within the mean of their solid-angle shells, and their means are over the atoms. The mean bond length averages each kind of bond's median. The formation energy is from the elements' crystals and molecules, whose runs had their own cutoff and k-meshes, with no correction.", "check_against_measurements": {"summary": "Against measurements on amorphous metals, this method's mean error, and its root-mean-square error in a change, were: density 3% high and 9% (31 cases); Young's modulus 9% low and 17% (58 cases, and 2 with no value). Over amorphous materials of all sorts, they were 1% high and 2% for 50 bond lengths, and 1% high and 13% for 53 coordination numbers. No formation energy or thermal conductivity was compared. Magnetisations were compared almost only for alloys rich in Fe, Co and Ni. The spins start parallel, so a dilute alloy can keep a moment here and really be no ferromagnet, as Co₄₅Y₅₅ did, with 0.12 T. Moduli for which DFT relaxed the atoms under strain, as here, weren't compared with measurements. In those that were, a learned potential proposed how the atoms shift, which relaxes them less fully, and so gives stiffer values. So this record's method is probably further below measured moduli, on average, than that comparison shows.", "properties": {"density": {"bar": "missed, with an error in a change of 9%, against a bar of 5.5% and 80% for predicting no change", "least_change_taken_as_resolved": "10%"}, "Young's modulus": {"bar": "unchecked", "least_change_taken_as_resolved": "22%"}}}, "atoms_in_the_cell": {"Mo": 17, "Ni": 23, "W": 60}, "density_g_per_cm3": 15.531, "youngs_modulus_gpa": 161.088, "mean_coordination": 12.64, "mean_bond_length_angstrom": 2.8, "formation_energy_ev_per_atom": 0.3, "bulk_modulus_gpa": 264.032, "shear_modulus_gpa": 57.601, "failures": [], "structure_from_the_learned_potential": {"cubic_cell_side_angstrom": 11.438, "positions_angstrom": {"Mo": [[3.13, 11.036, 2.209], [3.138, 2.138, 1.668], [8.83, 0.544, 1.273], [1.965, 9.186, 0.51], [9.794, 2.052, 3.153], [9.736, 3.518, 9.327], [0.43, 1.149, 1.771], [6.391, 7.002, 9.631], [5.809, 1.216, 1.136], [5.481, 9.861, 8.877], [11.302, 7.868, 0.98], [7.009, 7.573, 1.286], [1.753, 8.547, 3.342], [10.035, 3.482, 0.745], [6.808, 10.826, 5.62], [6.957, 8.395, 3.918], [8.051, 1.16, 8.128]], "Ni": [[2.492, 6.345, 4.514], [2.112, 2.133, 4.003], [9.998, 7.523, 7.817], [7.997, 3.663, 4.363], [9.852, 4.609, 3.124], [8.772, 8.684, 5.86], [10.349, 3.197, 5.322], [5.677, 3.422, 11.356], [0.202, 9.264, 7.535], [8.167, 9.116, 8.348], [9.772, 5.494, 5.262], [2.571, 6.78, 1.622], [0.602, 5.332, 0.67], [10.878, 10.542, 0.277], [0.65, 3.568, 2.404], [2.777, 4.521, 2.988], [8.658, 1.418, 5.563], [3.456, 1.331, 6.136], [5.997, 4.885, 4.857], [5.518, 0.8, 7.42], [7.395, 5.728, 3.035], [1.184, 1.889, 9.02], [10.545, 1.359, 10.86]], "W": [[3.753, 3.848, 5.209], [10.496, 1.926, 7.42], [4.669, 0.876, 4.04], [9.657, 7.68, 3.572], [0.926, 4.382, 4.776], [10.993, 4.844, 7.409], [3.116, 4.562, 0.543], [1.007, 7.067, 8.203], [7.974, 2.125, 10.824], [0.181, 7.005, 5.623], [3.963, 7.591, 8.202], [5.589, 5.31, 7.304], [11.237, 0.85, 4.939], [7.663, 6.403, 5.531], [4.476, 9.383, 4.286], [6.354, 10.486, 2.452], [4.74, 6.303, 3.159], [4.123, 10.805, 11.257], [6.655, 3.587, 8.919], [4.334, 7.925, 10.822], [8.335, 3.763, 6.821], [1.931, 6.852, 10.569], [11.337, 10.245, 2.679], [3.496, 2.354, 10.498], [4.599, 7.069, 5.632], [8.909, 9.257, 1.55], [2.224, 11.026, 4.547], [6.473, 8.249, 6.926], [0.403, 6.166, 2.974], [2.35, 9.491, 9.11], [11.091, 11.255, 9.041], [1.627, 0.267, 11.034], [9.537, 10.795, 6.934], [7.86, 5.038, 10.878], [2.579, 5.47, 6.947], [4.027, 3.02, 7.935], [0.958, 2.983, 11.294], [4.134, 10.247, 6.664], [1.477, 2.794, 6.669], [8.787, 7.912, 10.489], [8.74, 10.82, 10.181], [7.691, 3.519, 1.723], [11.176, 8.786, 9.944], [5.779, 1.041, 9.83], [6.58, 9.827, 11.24], [4.221, 5.15, 9.666], [5.492, 5.669, 0.81], [8.255, 5.979, 8.284], [2.236, 8.536, 6.113], [1.633, 4.419, 9.205], [9.35, 6.168, 1.262], [6.086, 2.515, 5.868], [1.289, 11.386, 6.95], [10.633, 5.969, 10.093], [7.179, 1.408, 3.547], [8.88, 10.63, 4.035], [4.499, 8.603, 1.84], [3.309, 0.458, 8.641], [5.301, 3.519, 2.873], [11.207, 9.598, 5.172]]}}, "structure_relaxed_by_dft": {"cubic_cell_side_angstrom": 11.442, "positions_angstrom": {"Mo": [[3.19, 11.031, 2.19], [3.222, 2.178, 1.682], [8.797, 0.477, 1.301], [1.953, 9.25, 0.542], [9.772, 2.022, 3.163], [9.792, 3.421, 9.355], [0.455, 1.137, 1.863], [6.399, 6.978, 9.6], [5.829, 1.179, 1.078], [5.479, 9.89, 8.838], [11.311, 7.891, 1.004], [6.977, 7.54, 1.286], [1.639, 8.545, 3.328], [10.051, 3.515, 0.757], [6.742, 10.827, 5.589], [6.927, 8.39, 3.905], [8.078, 1.186, 8.229]], "Ni": [[2.538, 6.413, 4.403], [2.062, 2.103, 3.979], [9.969, 7.56, 7.603], [8.009, 3.703, 4.355], [9.927, 4.577, 3.145], [8.641, 8.786, 5.868], [10.38, 3.164, 5.257], [5.648, 3.4, 11.389], [0.259, 9.327, 7.654], [8.083, 9.109, 8.493], [9.781, 5.446, 5.277], [2.636, 6.825, 1.596], [0.582, 5.353, 0.586], [10.921, 10.53, 0.346], [0.735, 3.577, 2.323], [2.859, 4.524, 2.985], [8.633, 1.374, 5.638], [3.418, 1.326, 6.101], [5.999, 4.901, 4.843], [5.493, 0.802, 7.352], [7.458, 5.757, 3.064], [1.239, 1.935, 8.946], [10.509, 1.338, 11.023]], "W": [[3.761, 3.828, 5.231], [10.506, 1.902, 7.397], [4.665, 0.905, 4.027], [9.768, 7.743, 3.637], [0.964, 4.396, 4.705], [10.953, 4.811, 7.41], [3.053, 4.596, 0.523], [0.968, 7.062, 8.189], [7.948, 2.11, 10.851], [0.238, 6.881, 5.579], [3.969, 7.606, 8.151], [5.599, 5.332, 7.304], [11.193, 0.792, 4.941], [7.698, 6.434, 5.522], [4.413, 9.393, 4.28], [6.351, 10.498, 2.487], [4.793, 6.32, 3.13], [4.239, 10.791, 11.244], [6.662, 3.656, 8.979], [4.329, 7.938, 10.792], [8.365, 3.725, 6.802], [1.886, 6.922, 10.566], [11.21, 10.292, 2.788], [3.485, 2.382, 10.475], [4.643, 7.062, 5.608], [8.846, 9.238, 1.608], [2.154, 10.995, 4.508], [6.47, 8.235, 6.953], [0.452, 6.127, 2.883], [2.384, 9.489, 9.192], [11.202, 11.333, 9.12], [1.648, 0.319, 11.111], [9.545, 10.79, 7.073], [7.846, 5.04, 10.963], [2.563, 5.478, 6.892], [3.958, 3.046, 7.901], [0.968, 2.965, 11.248], [4.071, 10.277, 6.677], [1.443, 2.814, 6.607], [8.796, 7.85, 10.521], [8.868, 10.816, 10.155], [7.687, 3.461, 1.749], [11.143, 8.806, 9.96], [5.721, 1.13, 9.749], [6.717, 9.739, 11.127], [4.157, 5.181, 9.656], [5.444, 5.662, 0.771], [8.286, 5.928, 8.314], [2.225, 8.529, 6.118], [1.648, 4.456, 9.189], [9.379, 6.2, 1.306], [6.152, 2.565, 5.897], [1.29, 11.375, 6.921], [10.601, 5.981, 10.062], [7.18, 1.393, 3.571], [8.868, 10.654, 4.096], [4.493, 8.641, 1.812], [3.275, 0.461, 8.649], [5.365, 3.486, 2.903], [11.15, 9.477, 5.308]]}}, "run_times": ["tight r²SCAN relaxation in our DFT code, 6 runs (100 atoms): 38 to 147 s each on 16 vCPUs (AMD EPYC, Intel Xeon).", "r²SCAN relaxations in our DFT code at a strain of each sign, 23 runs (100 atoms): 69 to 178 s each on 16 vCPUs (AMD EPYC, Intel Xeon)."]}